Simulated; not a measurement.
{"formula": "C20H20MnN6O10", "space_group": "P-1", "property": "effective masses", "method": {"name": "r²SCAN+rVV10 without spin–orbit coupling or phonons, as the bare bands' conductivity masses, averaged over each edge's carriers at 300 K", "program": "The DFT code and BoltzTraP2 26.3.1"}, "notes": ["A carrier's mass is the harmonic mean over directions.", "The distance to the next band is the least at one k-point, among the states within 0.1 eV of the edge.", "A density-of-states mass is that of one band with both spins which would hold as many carriers.", "The moments are held in their order, which a real crystal may have lost at 300 K. Another order, even of nearly the same energy, can halve or double a heavy mass.", "Values are capped at 50 mₑ. A heavier mass is only rough, and the interpolation's noise can make it far too light.", "Coordinates of k are in the reciprocal axes of the conventional cell.", "The remaining notes are on the crystal's structure and ground state.", "Without a U, the gap in r²SCAN+rVV10 of a compound with moments on an open d shell can be several times too narrow.", "r²SCAN+rVV10 can choose the wrong magnetic order, or give one to a crystal that really has none."], "caution": "Some of these results are doubtful; see the notes after them.", "values": {"electron_mass_mₑ": 6.6, "electron_masses_by_direction_mₑ": {"at 6° from the normal to the bc plane": 3.0, "at 11° from the normal to the ac plane": 12, "at 9° from c": 26}, "electron_density_of_states_mass_mₑ": 5.3, "effective_density_of_conduction_states_at_300_K_per_cm3": 3.1e+20, "conduction_bottom_at": "zone-boundary point k = (0.5, 0.5, 0.5)", "distance_to_the_next_conduction_band_of_its_spin_eV": 0.01, "distance_to_the_conduction_bottom_of_the_other_spin_eV": 0.0, "hole_mass_mₑ": "over 50", "hole_masses_by_direction_mₑ": {"at 32° from the normal to the bc plane": "over 50", "at 9° from [11−1]": "over 50", "at 27° from b": "over 50"}, "hole_density_of_states_mass_mₑ": 11, "effective_density_of_valence_states_at_300_K_per_cm3": 8.6e+20, "valence_top_at": "zone-boundary point k = (0.5, 0, 0)", "distance_to_the_next_valence_band_of_its_spin_eV": 0.52, "distance_to_the_valence_top_of_the_other_spin_eV": 1.4}, "structure": {"cell": {"a": 5.624, "b": 7.702, "c": 12.512, "alpha": 81.35, "beta": 91.63, "gamma": 88.82}, "sites": [["Mn", "1a", 0, 0, 0], ["C", "2i", 0.0593, 0.613, 0.1294], ["C", "2i", 0.1767, 1.004, 0.235], ["C", "2i", 0.2149, 0.8918, 0.4312], ["C", "2i", 0.2892, 0.5076, 0.8832], ["C", "2i", 0.2987, 0.3403, 0.9381], ["C", "2i", 0.3112, 0.8982, 0.3292], ["C", "2i", 0.3323, 0.8051, 0.523], ["C", "2i", 0.3535, 0.2803, 0.5908], ["C", "2i", 0.4506, 0.2772, 0.49], ["C", "2i", 0.4745, 0.1914, 0.6817], ["O", "2i", 0.0021, 0.9078, 0.7442], ["O", "2i", 0.1332, 0.443, 0.4055], ["O", "2i", 0.2492, 0.9974, 0.1403], ["O", "2i", 0.2993, 0.9094, 0.9102], ["O", "2i", 0.3936, 0.3427, 0.3046], ["N", "2i", 0.0616, 0.5345, 0.8413], ["N", "2i", 0.0794, 0.266, 0.9299], ["N", "2i", 0.3168, 0.3608, 0.3934], ["H", "2i", -0.004, 0.648, 0.7972], ["H", "2i", 0.0449, 0.9576, 0.4354], ["H", "2i", 0.2431, 0.6276, 0.1524], ["H", "2i", 0.1863, 0.3497, 0.5968], ["H", "2i", 0.212, 0.9012, 0.8414], ["H", "2i", 0.2603, 0.8024, 0.6026], ["H", "2i", 0.4195, 0.6079, 0.871], ["H", "2i", 0.4467, 0.2692, 0.9822], ["H", "2i", 0.4527, 0.9623, 0.8915], ["H", "2i", 0.4012, 0.1919, 0.7608]], "relaxed_in": "r²SCAN+rVV10", "starting_structure": "a measured one from the Crystallography Open Database"}, "ground_state": {"method": "r²SCAN+rVV10", "program": "dft", "energy_above_hull_meV_per_atom": 298, "magnetic_order": "ferromagnetic", "kind_of_order_is_decided_in_this_method": false}, "notes_on_the_results": {"notes": ["The valence band comes within 0.02 eV of its top at the zone-boundary point k = (0.5, 0.5, 0.5) too.", "Holes, whose edge lies at the zone-boundary point k = (0.5, 0, 0): 54 mₑ at 32° from the normal to the bc plane, 65 at 9° from [11−1] and 200 at 27° from b, with a harmonic mean of 77. Their band comes within 0.02 eV of that edge at the zone-boundary point k = (0.5, 0.5, 0.5), where the gap counts as direct. Their density-of-states mass, that of one band with both spins which would hold as many carriers as all their valleys do, is 10.5 mₑ. At the edge's own wavevector, the next band of its spin lies 0.72 eV lower. Among the states within 0.1 eV of the edge, that vertical distance falls to about 0.52 eV. The other spin's edge lies about 1.40 eV lower.", "The gap of these bands, 0.28 eV, is well under HSE06's, 1.78, so their edges may be other states than the real ones, or have other shapes.", "The real crystal may be a metal, without these band edges.", "The remaining notes are on the crystal's structure and ground state.", "Its volume ends 7% smaller than in the measured structure from which it began. The calculation leaves out thermal and zero-point expansion.", "The magnetic order is undecided, since the lowest states are too close to rank with confidence."], "on_the_method": {"known_error": "We have no test on magnets or on crystals of molecules or on bands as narrow as its electrons' and holes', whose masses depend strongly on the functional, and whose real carriers often hop as small polarons."}}, "run_times": {"this_property": ["r²SCAN+rVV10 single point with band energies, 4 runs (57 atoms, 80 k-points, spin-polarised): from 56 s (bands at 55 k-points) to 3.9 min (bands at 320 k-points) on 16 vCPUs, summing to 10 min.", "BoltzTraP2, band interpolation and Boltzmann transport (57 atoms, 5 bands, 310 irreducible k-points): 3 s on 4 vCPUs (Intel Xeon).", "Together these used 2.7 vCPU-hours."]}}